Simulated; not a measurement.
{"formula": "SrBi2O(BO3)2", "space_group": "P6_3/m", "property": "band gap under pressure", "method": {"name": "r²SCAN+rVV10, from cells of slightly less and more volume with the shape and atoms relaxed, at 0 K", "program": "dft", "known_error": "In our tests of r²SCAN on nine mostly stiff crystals without moments, the gap's dE/d ln V was on average 1.0 eV from the measured one and its dE/dP 7 meV per GPa, though a soft crystal's error per GPa can be many times that."}, "notes": ["The slopes leave out spin–orbit coupling, which can change them.", "The remaining notes are on the crystal's structure and ground state.", "Without spin–orbit coupling, a wide gap in r²SCAN+rVV10 of an oxide of Bi is typically within about 10% of the measured edge of absorption.", "With spin–orbit coupling a gap in r²SCAN+rVV10 is usually too narrow, so it needn't be nearer the real one than the gap without."], "caution": "The crystal's structure or ground state is in some doubt; see the notes after the results.", "structure": {"cell": {"a": 9.117, "c": 12.777}, "sites": [["Sr", "6h", 0.0471, 0.3721, 0.25], ["Bi", "12i", 0.0306, 0.3438, 0.5877], ["B", "4e", 0, 0, 0.1162], ["B", "4f", "1/3", "2/3", 0.0801], ["B", "4f", "1/3", "2/3", 0.6337], ["O", "6h", 0.038, 0.6627, 0.25], ["O", "12i", 0.0295, 0.8663, 0.6153], ["O", "12i", 0.175, 0.5225, 0.0808], ["O", "12i", 0.2023, 0.699, 0.6313]], "relaxed_in": "r²SCAN+rVV10", "starting_structure": "a calculated one from the Materials Project"}, "values": {"gap_slope_with_pressure_meV_per_GPa": 24.1, "gap_slope_with_log_volume_eV": -1.98, "least_direct_gap_slope_with_log_volume_eV": -1.93, "hydrostatic_bulk_modulus_GPa": 82.2}, "ground_state": {"method": "r²SCAN+rVV10", "program": "dft", "energy_above_hull_meV_per_atom": 0, "band_gap_eV": 3.25, "band_gap_with_spin_orbit_eV": 2.73, "magnetic_order": "none"}, "notes_on_the_results": {"notes": ["With 2% less and more volume (steps of 0.02 in ln V), and the shape and atoms relaxed, the pressure changes by +1.76 and −1.53 GPa, which is a bulk modulus of 82.2 GPa. Each 1% of volume changes a by 0.31% and c by 0.38%.", "The r²SCAN+rVV10 gap changes by +42 meV when squeezed and by −37 meV when stretched, so dE/d ln V is −1.98 eV and dE/dP is 24.1 meV per GPa.", "The least direct gap changes by +38 meV when squeezed and by −39 meV when stretched, so its dE/d ln V is −1.93 eV and its dE/dP is 23.5 meV per GPa.", "The remaining notes are on the crystal's structure and ground state.", "The ground state's band edges weren't searched for again with spin–orbit coupling, so its gap with that may be too wide."]}, "run_times": {"this_property": ["r²SCAN+rVV10 relaxation in a fixed cell, 5 runs (72 atoms, 48 k-points): from 32 s (1 step) to 2.3 min (4 steps) on 16 vCPUs (Intel Xeon), summing to 6.6 min.", "r²SCAN+rVV10 single point with band energies, 3 runs (72 atoms, 18 k-points, bands at 29 k-points): 50 to 67 s each on 16 vCPUs (Intel Xeon), summing to 3.0 min.", "Together these used 2.6 vCPU-hours."]}}